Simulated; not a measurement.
{"formula": "Ga4SnSe7", "space_group": "Pc", "property": "the gap in a hybrid made for molecules, with unscreened exchange at long range", "method": {"name": "a long-range corrected hybrid, starting from the crystal as relaxed in r²SCAN+rVV10", "program": "dft", "settings": {"hybrid": "LC-wPBE"}, "run_in": "LC-ωPBE", "as_run": ["The DFT code calculated the crystal as relaxed in r²SCAN+rVV10, with no atom moved, in LC-ωPBE, which has no exact exchange at short range and 100% at long range, on PBE."], "in_general": "CAM-B3LYP (Yanai et al., 2004) and LC-ωPBE (Vydrov and Scuseria, 2006) lack a crystal's screening. Spin–orbit coupling and zero-point motion are left out. Allowing for those, in our tests CAM-B3LYP's gaps were 1 to 3 eV too wide in semiconductors and main-group oxides, and LC-ωPBE's 4 to 5, reaching 5 and 7 with partly filled d shells. CAM-B3LYP was within about 1 eV in alkali halides and alkaline-earth fluorides. The DFT code gives the levels and the moments. Our own scripts find the band edges, taking levels between the k-mesh's points from a like hybrid of shorter range."}, "notes": ["The DFT code calculated the crystal as relaxed in r²SCAN+rVV10, with no atom moved, in LC-ωPBE, which has no exact exchange at short range and 100% at long range, on PBE."], "structure": {"cell": {"a": 7.592, "b": 6.676, "c": 13.044, "beta": 106.78}, "sites": [["Ga", "2a", 0, 0.0614, 0], ["Ga", "2a", 0.2489, 0.4238, 0.5076], ["Ga", "2a", 0.3726, 0.2476, 0.2429], ["Ga", "2a", 0.5031, 0.073, 0.0028], ["Sn", "2a", 0.847, 0.3685, 0.1936], ["Se", "2a", 0.0909, 0.0583, 0.194], ["Se", "2a", 0.2115, 0.2444, 0.9232], ["Se", "2a", 0.3727, 0.413, 0.695], ["Se", "2a", 0.487, 0.2683, 0.4393], ["Se", "2a", 0.6096, 0.0537, 0.1965], ["Se", "2a", 0.7293, 0.2676, 0.9535], ["Se", "2a", 0.9539, 0.2745, 0.4344]], "relaxed_in": "r²SCAN+rVV10", "starting_structure": "a measured one from the Crystallography Open Database"}, "values": {"band_gap_by_LC-ωPBE_in_eV": 7.12}, "notes_on_the_results": {"notes": ["Band gap (LC-ωPBE): 7.12 eV, indirect, from the zone-boundary point k = (0.5, 0, 0) to Γ. The least direct gap is 7.26 eV, at Γ. r²SCAN+rVV10's own gap is 2.14 eV, and its least direct gap is 2.21 eV. Here k is in the reciprocal axes of the conventional cell."]}, "run_times": {"this_calculation": ["LC-ωPBE single point (24 atoms, 18 k-points): 2.3 min on 32 vCPUs (AMD EPYC).", "The DFT code, double-range-separated hybrid single point with band energies (24 atoms, 18 k-points, bands at 8 k-points): 4.4 min on 32 vCPUs (AMD EPYC).", "Together these used 3.6 vCPU-hours."]}}